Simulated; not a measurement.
{"formula": "Bi6TiO8(PO4)2", "space_group": "C2", "property": "infrared spectrum", "method": {"name": "r²SCAN, from the harmonic vibrations at Γ and the Born charges", "program": "dft", "known_error": "In our tests of r²SCAN on 200 measured infrared and Raman lines of 41 crystals, half of the frequencies were within 1.6% and nine in ten within 7%, soft ones worst, but no intensity was compared with a measurement."}, "notes": ["By symmetry, the optical modes are 35A + 37B, seen in both Raman and infrared spectra.", "Only a few kinds of bond are examined in naming a mode's motion, so it may also stretch others.", "The lines are at their harmonic, transverse frequencies. Stability away from Γ wasn't calculated. Intensities are areas, averaged over directions and for a mole of the formula as it's written. A relative one has the largest as 100. Brackets give the direction of the field that is absorbed. Only the main shares of the kinetic energy are given.", "r²SCAN can greatly overstate the polar distortion of a salt of Pb or Bi, and the frequencies and the static permittivity may then be well off.", "The values leave out spin–orbit coupling."], "caution": "Some of these results are doubtful; see the notes after them.", "structure": {"cell": {"a": 15.32, "b": 5.401, "c": 11.311, "beta": 132.47}, "sites": [["Bi", "4c", 0.0108, 0, 0.6779], ["Bi", "4c", 0.161, 0.4523, 0.9857], ["Bi", "4c", 0.1615, 0.4982, 0.6524], ["Ti", "2a", 0, 0.0185, 0], ["P", "4c", 0.1421, 0.5344, 0.2712], ["O", "2b", 0, 0.254, 0.5], ["O", "2b", 0, 0.7428, 0.5], ["O", "4c", 0.0671, 0.5187, 0.3156], ["O", "4c", 0.0878, 0.0715, 0.9439], ["O", "4c", 0.1017, 0.7726, 0.1633], ["O", "4c", 0.1143, 0.3101, 0.1638], ["O", "4c", 0.1681, 0.2652, 0.8178], ["O", "4c", 0.1725, 0.7612, 0.8224], ["O", "4c", 0.2253, 0.0567, 0.5912]], "relaxed_in": "r²SCAN", "starting_structure": "a calculated one from the Materials Project"}, "values": {"infrared_active_lines": 72, "strongest_line_cm-1": 1104, "its_intensity_km_per_mol": 2812, "total_intensity_km_per_mol": 29279, "highest_polar_longitudinal_frequency_cm-1": 1152, "lines": [{"frequency_cm-1": 56, "symmetry": "A (∥ b)", "relative_intensity": 7, "raman_active": true, "kinetic_energy": "Bi 67%, O 19%"}, {"frequency_cm-1": 60, "symmetry": "B (⊥ b)", "relative_intensity": 3, "raman_active": true, "kinetic_energy": "Bi 79%, O 16%"}, {"frequency_cm-1": 64, "symmetry": "B (⊥ b)", "relative_intensity": 1, "raman_active": true, "kinetic_energy": "O 58%, Bi 37%"}, {"frequency_cm-1": 65, "symmetry": "B (⊥ b)", "relative_intensity": 1, "raman_active": true, "kinetic_energy": "Bi 93%"}, {"frequency_cm-1": 74, "symmetry": "A (∥ b)", "relative_intensity": 0, "raman_active": true, "kinetic_energy": "Bi 90%"}, {"frequency_cm-1": 75, "symmetry": "A (∥ b)", "relative_intensity": 0, "raman_active": true, "kinetic_energy": "Bi 92%"}, {"frequency_cm-1": 81, "symmetry": "B (⊥ b)", "relative_intensity": 38, "raman_active": true, "kinetic_energy": "O 41%, Bi 39%"}, {"frequency_cm-1": 85, "symmetry": "B (⊥ b)", "relative_intensity": 2, "raman_active": true, "kinetic_energy": "Bi 75%, O 22%"}, {"frequency_cm-1": 87, "symmetry": "A (∥ b)", "relative_intensity": 3, "raman_active": true, "kinetic_energy": "Bi 93%"}, {"frequency_cm-1": 88, "symmetry": "B (⊥ b)", "relative_intensity": 5, "raman_active": true, "kinetic_energy": "Bi 69%, O 25%"}, {"frequency_cm-1": 89, "symmetry": "A (∥ b)", "relative_intensity": 9, "raman_active": true, "kinetic_energy": "Bi 72%, O 22%"}, {"frequency_cm-1": 92, "symmetry": "B (⊥ b)", "relative_intensity": 0, "raman_active": true, "kinetic_energy": "Bi 86%"}, {"frequency_cm-1": 108, "symmetry": "A (∥ b)", "relative_intensity": 8, "raman_active": true, "kinetic_energy": "Bi 67%, O 23%"}, {"frequency_cm-1": 113, "symmetry": "B (⊥ b)", "relative_intensity": 20, "raman_active": true, "kinetic_energy": "O 82%", "motion": "turns PO₄ groups"}, {"frequency_cm-1": 118, "symmetry": "B (⊥ b)", "relative_intensity": 26, "raman_active": true, "kinetic_energy": "O 63%, Bi 23%"}, {"frequency_cm-1": 122, "symmetry": "A (∥ b)", "relative_intensity": 2, "raman_active": true, "kinetic_energy": "O 70%, Bi 23%"}, {"frequency_cm-1": 128, "symmetry": "A (∥ b)", "relative_intensity": 2, "raman_active": true, "kinetic_energy": "O 71%, P 17%", "motion": "shifts PO₄ groups"}, {"frequency_cm-1": 134, "symmetry": "B (⊥ b)", "relative_intensity": 5, "raman_active": true, "kinetic_energy": "O 64%, Bi 24%"}, {"frequency_cm-1": 138, "symmetry": "B (⊥ b)", "relative_intensity": 0, "raman_active": true, "kinetic_energy": "Bi 78%, O 20%"}, {"frequency_cm-1": 141, "symmetry": "A (∥ b)", "relative_intensity": 7, "raman_active": true, "kinetic_energy": "Bi 60%, O 34%"}, {"frequency_cm-1": 145, "symmetry": "A (∥ b)", "relative_intensity": 0, "raman_active": true, "kinetic_energy": "Bi 72%, O 25%"}, {"frequency_cm-1": 153, "symmetry": "B (⊥ b)", "relative_intensity": 0, "raman_active": true, "kinetic_energy": "Bi 45%, O 44%"}, {"frequency_cm-1": 154, "symmetry": "A (∥ b)", "relative_intensity": 6, "raman_active": true, "kinetic_energy": "O 55%, Bi 34%"}, {"frequency_cm-1": 162, "symmetry": "B (⊥ b)", "relative_intensity": 0, "raman_active": true, "kinetic_energy": "Bi 52%, O 46%"}, {"frequency_cm-1": 172, "symmetry": "A (∥ b)", "relative_intensity": 1, "raman_active": true, "kinetic_energy": "O 64%, Bi 32%"}, {"frequency_cm-1": 177, "symmetry": "A (∥ b)", "relative_intensity": 0, "raman_active": true, "kinetic_energy": "Bi 68%, O 30%"}, {"frequency_cm-1": 211, "symmetry": "A (∥ b)", "relative_intensity": 0, "raman_active": true, "kinetic_energy": "O 84%"}, {"frequency_cm-1": 228, "symmetry": "A (∥ b)", "relative_intensity": 7, "raman_active": true, "kinetic_energy": "O 77%, Bi 18%"}, {"frequency_cm-1": 228, "symmetry": "B (⊥ b)", "relative_intensity": 27, "raman_active": true, "kinetic_energy": "O 89%"}, {"frequency_cm-1": 251, "symmetry": "B (⊥ b)", "relative_intensity": 14, "raman_active": true, "kinetic_energy": "O 90%"}, {"frequency_cm-1": 264, "symmetry": "B (⊥ b)", "relative_intensity": 24, "raman_active": true, "kinetic_energy": "O 91%"}, {"frequency_cm-1": 277, "symmetry": "A (∥ b)", "relative_intensity": 50, "raman_active": true, "kinetic_energy": "O 60%, Ti 35%"}, {"frequency_cm-1": 284, "symmetry": "B (⊥ b)", "relative_intensity": 35, "raman_active": true, "kinetic_energy": "O 89%"}, {"frequency_cm-1": 294, "symmetry": "A (∥ b)", "relative_intensity": 21, "raman_active": true, "kinetic_energy": "O 79%"}, {"frequency_cm-1": 297, "symmetry": "A (∥ b)", "relative_intensity": 5, "raman_active": true, "kinetic_energy": "O 96%"}, {"frequency_cm-1": 306, "symmetry": "A (∥ b)", "relative_intensity": 63, "raman_active": true, "kinetic_energy": "O 84%"}, {"frequency_cm-1": 309, "symmetry": "B (⊥ b)", "relative_intensity": 10, "raman_active": true, "kinetic_energy": "O 50%, Ti 47%"}, {"frequency_cm-1": 323, "symmetry": "B (⊥ b)", "relative_intensity": 27, "raman_active": true, "kinetic_energy": "O 69%, Ti 25%"}, {"frequency_cm-1": 333, "symmetry": "B (⊥ b)", "relative_intensity": 28, "raman_active": true, "kinetic_energy": "O 96%"}, {"frequency_cm-1": 351, "symmetry": "B (⊥ b)", "relative_intensity": 9, "raman_active": true, "kinetic_energy": "O 93%"}, {"frequency_cm-1": 364, "symmetry": "A (∥ b)", "relative_intensity": 16, "raman_active": true, "kinetic_energy": "O 98%"}, {"frequency_cm-1": 374, "symmetry": "A (∥ b)", "relative_intensity": 2, "raman_active": true, "kinetic_energy": "O 99%"}, {"frequency_cm-1": 382, "symmetry": "B (⊥ b)", "relative_intensity": 1, "raman_active": true, "kinetic_energy": "O 94%", "motion": "bends PO₄ groups"}, {"frequency_cm-1": 400, "symmetry": "B (⊥ b)", "relative_intensity": 14, "raman_active": true, "kinetic_energy": "O 91%"}, {"frequency_cm-1": 403, "symmetry": "A (∥ b)", "relative_intensity": 7, "raman_active": true, "kinetic_energy": "O 99%"}, {"frequency_cm-1": 419, "symmetry": "A (∥ b)", "relative_intensity": 0, "raman_active": true, "kinetic_energy": "O 100%", "motion": "bends PO₄ groups"}, {"frequency_cm-1": 426, "symmetry": "B (⊥ b)", "relative_intensity": 69, "raman_active": true, "kinetic_energy": "O 88%"}, {"frequency_cm-1": 427, "symmetry": "B (⊥ b)", "relative_intensity": 5, "raman_active": true, "kinetic_energy": "O 98%"}, {"frequency_cm-1": 432, "symmetry": "B (⊥ b)", "relative_intensity": 6, "raman_active": true, "kinetic_energy": "O 95%"}, {"frequency_cm-1": 445, "symmetry": "A (∥ b)", "relative_intensity": 4, "raman_active": true, "kinetic_energy": "O 99%"}, {"frequency_cm-1": 473, "symmetry": "B (⊥ b)", "relative_intensity": 79, "raman_active": true, "kinetic_energy": "O 87%"}, {"frequency_cm-1": 485, "symmetry": "A (∥ b)", "relative_intensity": 0, "raman_active": true, "kinetic_energy": "O 98%"}, {"frequency_cm-1": 511, "symmetry": "A (∥ b)", "relative_intensity": 0, "raman_active": true, "kinetic_energy": "O 87%"}, {"frequency_cm-1": 515, "symmetry": "B (⊥ b)", "relative_intensity": 4, "raman_active": true, "kinetic_energy": "O 88%"}, {"frequency_cm-1": 521, "symmetry": "A (∥ b)", "relative_intensity": 2, "raman_active": true, "kinetic_energy": "O 84%, P 15%"}, {"frequency_cm-1": 524, "symmetry": "B (⊥ b)", "relative_intensity": 5, "raman_active": true, "kinetic_energy": "O 71%, P 28%", "motion": "bends PO₄ groups"}, {"frequency_cm-1": 546, "symmetry": "A (∥ b)", "relative_intensity": 0, "raman_active": true, "kinetic_energy": "O 84%", "motion": "bends PO₄ groups"}, {"frequency_cm-1": 549, "symmetry": "B (⊥ b)", "relative_intensity": 0, "raman_active": true, "kinetic_energy": "O 85%", "motion": "bends PO₄ groups"}, {"frequency_cm-1": 562, "symmetry": "B (⊥ b)", "relative_intensity": 9, "raman_active": true, "kinetic_energy": "O 90%"}, {"frequency_cm-1": 564, "symmetry": "A (∥ b)", "relative_intensity": 2, "raman_active": true, "kinetic_energy": "O 90%"}, {"frequency_cm-1": 584, "symmetry": "B (⊥ b)", "relative_intensity": 1, "raman_active": true, "kinetic_energy": "O 63%, P 32%", "motion": "bends PO₄ groups"}, {"frequency_cm-1": 590, "symmetry": "A (∥ b)", "relative_intensity": 2, "raman_active": true, "kinetic_energy": "O 58%, P 36%", "motion": "bends PO₄ groups"}, {"frequency_cm-1": 626, "symmetry": "B (⊥ b)", "relative_intensity": 23, "raman_active": true, "kinetic_energy": "O 77%, Ti 21%", "motion": "stretches Ti–O"}, {"frequency_cm-1": 666, "symmetry": "A (∥ b)", "relative_intensity": 14, "raman_active": true, "kinetic_energy": "O 96%", "motion": "stretches Ti–O"}, {"frequency_cm-1": 862, "symmetry": "B (⊥ b)", "relative_intensity": 22, "raman_active": true, "kinetic_energy": "O 69%, P 30%", "motion": "stretches P–O antisymmetrically"}, {"frequency_cm-1": 888, "symmetry": "A (∥ b)", "relative_intensity": 97, "raman_active": true, "kinetic_energy": "O 64%, P 35%", "motion": "stretches P–O antisymmetrically"}, {"frequency_cm-1": 948, "symmetry": "B (⊥ b)", "relative_intensity": 26, "raman_active": true, "kinetic_energy": "O 88%", "motion": "stretches P–O"}, {"frequency_cm-1": 968, "symmetry": "A (∥ b)", "relative_intensity": 0, "raman_active": true, "kinetic_energy": "O 97%", "motion": "stretches P–O symmetrically"}, {"frequency_cm-1": 989, "symmetry": "B (⊥ b)", "relative_intensity": 56, "raman_active": true, "kinetic_energy": "O 67%, P 32%", "motion": "stretches P–O antisymmetrically"}, {"frequency_cm-1": 1024, "symmetry": "A (∥ b)", "relative_intensity": 0, "raman_active": true, "kinetic_energy": "O 63%, P 37%", "motion": "stretches P–O antisymmetrically"}, {"frequency_cm-1": 1099, "symmetry": "A (∥ b)", "relative_intensity": 2, "raman_active": true, "kinetic_energy": "O 56%, P 44%", "motion": "stretches P–O antisymmetrically"}, {"frequency_cm-1": 1104, "symmetry": "B (⊥ b)", "relative_intensity": 100, "raman_active": true, "kinetic_energy": "O 56%, P 43%", "motion": "stretches P–O antisymmetrically"}]}, "ground_state": {"method": "r²SCAN", "program": "dft", "energy_above_hull_meV_per_atom": 0, "magnetic_order": "none"}, "notes_on_the_results": {"notes": ["The second strongest line, at 888 cm⁻¹, is 97% as strong as the strongest, so a small error could make them change places.", "The Born charges, as means over directions and each element's atoms, are 4.43 for Bi, 5.82 for Ti, 4.26 for P and −2.56 for O. A line's dipole needn't follow from the mean Born charges, since their principal values run from 3.32 to 5.84 for Bi, from 4.39 to 7.61 for Ti and from −4.99 to −1.31 for O.", "The remaining notes are on the crystal's structure and ground state.", "Without spin–orbit coupling, a wide gap in r²SCAN of an oxide of Bi is typically within about 10% of the measured edge of absorption."]}, "run_times": {"this_property": ["r²SCAN DFPT Γ-point phonons, permittivity and Born charges with their ground state (25 atoms, 24 k-points, further k-points of its own for the field's response): 84 s on 16 vCPUs (AMD EPYC).", "r²SCAN DFPT Γ-point phonons with their ground state (25 atoms, 120 k-points): 3.5 min on 16 vCPUs (AMD EPYC).", "Together these used 78 vCPU-minutes."]}}